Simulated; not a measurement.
{"formula": "C14H15BrO4S", "space_group": "P-1", "property": "Bader charges", "method": {"name": "r²SCAN+rVV10, with Bader's analysis of the density", "program": "our DFT code", "known_error": "In our tests on over 100 crystals, our DFT code's and VASP's mean charges of an element differed by 0.01 e in the median, and by about 0.3 e at most, in perchlorates, where our DFT code's match a calculation with all the electrons."}, "notes": ["Sites are numbered by element in the order of the structure's list, and are given only where an element's atoms differ by 0.05 e or more.", "A Bader charge is not an oxidation state: in a salt it's usually smaller, and in an alloy it also counts how the atoms share the space.", "Our own script averages the atoms' charges, and gives any maximum of the density on a bond between two like atoms of a non-metal or metalloid to those atoms.", "The remaining notes are on the crystal's structure and ground state.", "In a crystal of molecules, the gap in r²SCAN+rVV10 was typically 35 to 45% narrower than by G₀W₀ in our tests."], "structure": {"cell": {"a": 7.883, "b": 9.781, "c": 10.531, "alpha": 70.3, "beta": 82.2, "gamma": 66.19}, "sites": [["C", "2i", 0.0078, 0.3888, 0.2372], ["C", "2i", 0.0214, 0.9861, 0.3075], ["C", "2i", 0.0641, 0.9572, 0.1724], ["C", "2i", 0.0966, 0.2116, 0.2685], ["C", "2i", 0.1381, 0.0565, 0.6212], ["C", "2i", 0.1415, 0.466, 0.2058], ["C", "2i", 0.2537, 0.4774, 0.2862], ["C", "2i", 0.2922, 0.6043, 0.0694], ["C", "2i", 0.3511, 0.695, 0.9554], ["C", "2i", 0.3551, 0.5668, 0.1996], ["C", "2i", 0.4593, 0.2853, 0.8953], ["C", "2i", 0.4777, 0.7523, 0.9747], ["C", "2i", 0.4757, 0.2529, 0.4891], ["C", "2i", 0.4849, 0.6215, 0.219], ["H", "2i", 0.0559, 0.9706, 0.8941], ["H", "2i", 0.0757, 0.5877, 0.6742], ["H", "2i", 0.0887, 0.5626, 0.8466], ["H", "2i", 0.0963, 0.1837, 0.5931], ["H", "2i", 0.0945, 0.8338, 0.1867], ["H", "2i", 0.1772, 0.022, 0.5299], ["H", "2i", 0.1447, 0.9245, 0.3715], ["H", "2i", 0.1836, -0.0165, 0.1245], ["H", "2i", 0.2594, 0.0001, 0.6871], ["H", "2i", 0.3012, 0.7205, 0.8559], ["H", "2i", 0.4187, 0.6977, 0.5494], ["H", "2i", 0.4615, 0.4079, 0.6818], ["H", "2i", 0.4705, 0.1763, 0.1108], ["H", "2i", 0.4768, 0.1739, 0.4361], ["H", "2i", 0.5069, 0.8084, 0.4028], ["O", "2i", 0.0359, 0.8449, 0.7144], ["O", "2i", 0.1651, 0.5402, 0.0731], ["O", "2i", 0.258, 0.5356, 0.5108], ["O", "2i", 0.2612, 0.1322, 0.2802], ["S", "2i", 0.2493, 0.4099, 0.4632], ["Br", "2i", 0.29, 0.1995, 0.8742]], "relaxed_in": "r²SCAN+rVV10", "starting_structure": "a measured one from the Crystallography Open Database"}, "values": {"mean_charges_e": {"C": 0.18, "H": 0.07, "O": -1.22, "S": 1.38, "Br": -0.11}, "charges_of_unlike_sites_e": {"C1": -0.01, "C2": 0.43, "C3": -0.03, "C4": 1.67, "C5": -0.02, "C6": 0.48, "C7": -0.17, "C8": 0.43, "C9": 0.01, "C10": 0.0, "C11": -0.12, "C12": 0.01, "C13": -0.21, "C14": 0.03, "H1": 0.02, "H2": 0.15, "H3": 0.1, "H4": 0.04, "H5": 0.03, "H6": 0.03, "H7": 0.05, "H8": 0.04, "H9": 0.01, "H10": 0.1, "H11": 0.1, "H12": 0.13, "H13": 0.12, "H14": 0.08, "H15": 0.08, "O1": -1.15, "O2": -1.15, "O3": -1.34, "O4": -1.24}, "mean_basin_volumes_Å3": {"C": 9.4, "H": 6.4, "O": 16.6, "S": 15.9, "Br": 37.3}}, "ground_state": {"method": "r²SCAN+rVV10", "program": "our DFT code", "energy_above_hull_meV_per_atom": 220, "magnetic_order": "none"}, "notes_on_the_results": {"notes": ["The remaining notes are on the crystal's structure and ground state.", "Its volume ends 7% smaller than in the measured structure from which it began. The calculation leaves out thermal and zero-point expansion."]}, "run_times": {"this_property": ["Our DFT code, r²SCAN+rVV10 single point with Bader charges (70 atoms, 60 k-points): 25 s on 16 vCPUs (AMD EPYC)."]}}